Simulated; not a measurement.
{"formula": "ZrGe2O6", "space_group": "C2/c", "property": "point defect", "of": {"defect": "Ge on Zr's site"}, "method": {"name": "r²SCAN supercell at one k-point, searched from several starting structures in PBEsol, corrected for its size, and set against HSE06's band edges", "program": "VASP 6.6.1, with our DFT code for the band edges and the permittivity, and pydefect 0.10.1 for the correction", "known_error": "This sort of defect wasn't checked systematically, but donors' levels deeper than 0.1 eV were 0.4 eV from measured ones on average, and anion vacancies' 0.6 eV, and localised holes were up to 0.8 eV too deep; formation energies were 0.5 eV off for Schottky and Frenkel pairs, nearly all in halides, and a like calculation of neutral oxygen vacancies was 0.8 eV off."}, "notes": ["Charges from +2 to −2 were calculated, in a supercell of 72 atoms whose images lie 10.2 Å apart. There, at one mean-value k-point, away from Γ, VASP relaxed 18 defect structures with PBEsol, and then, with r²SCAN, the best at each charge that the defect held. A relaxation stops, often at its first step in the second functional, once it is predicted to gain under 4 meV more in the first or 8 meV in the second, and that gain is counted. One that runs out of steps may have up to 50 meV left. The size correction (after Kumagai and Oba) uses a static permittivity of 7.7 to 9.5 by axis.", "An electron that might trap itself beside it wasn't sought. Only the nearest neighbours are listed, so longer bonds may be left out. HSE06 often makes so wide a gap too narrow, by a few tenths of an eV or, in the widest, by over 2 eV, so levels may lie further from one edge or both than is given, and one just inside the true gap may be missed. The edges' error also passes into the formation energies of charged states, and of those with a shallow or localised carrier.", "The remaining notes are on the crystal's structure and ground state.", "The gap in r²SCAN is typically 20 to 30% too narrow, by our tests."], "caution": "Some of these results are doubtful; see the notes after them.", "structure": {"cell": {"a": 10.239, "b": 9.358, "c": 5.659, "beta": 109.38}, "sites": [["Zr", "4e", 0, 0.1094, 0.25], ["Ge", "8f", 0.2014, 0.4182, 0.2507], ["O", "8f", 0.1159, 0.0618, 0.6303], ["O", "8f", 0.1339, 0.492, 0.9538], ["O", "8f", 0.1455, 0.2426, 0.23]], "relaxed_in": "r²SCAN", "starting_structure": "a calculated one from the Alexandria database"}, "values": {"host_band_gap_eV": 6.05, "stable_charges": [1, 0, -2], "transition_levels": [{"charges": "+1/0", "above_valence_band_eV": 1.12, "below_conduction_band_eV": 4.93, "kind": "hole localised at the defect"}, {"charges": "0/-2", "above_valence_band_eV": 4.91, "below_conduction_band_eV": 1.14}], "formation_energy_with_fermi_level_at_valence_band_top_eV": {"+2": -0.11, "+1": -0.26, "0": 0.86, "-1": 5.93, "-2": 10.68}, "formation_energy_with_fermi_level_in_mid_gap_eV": 0.86, "growth_for_these_energies": {"favours_the_defect": "most", "chemical_potentials_from_elements_at_0_K_eV": {"Ge": -3.25, "Zr": -9.15}, "in_equilibrium_with": ["the phases into which the crystal would decompose, in its place", "solid GeO₂ from the Materials Project", "solid ZrGeO₄ from the Materials Project"]}, "unpaired_electrons": {"+1": 1, "0": 0, "-2": 0}, "capture_of_a_carrier": {"charge_before": -2, "captures": "hole", "zero_phonon_line_eV": 4.75, "relaxation_energy_eV": 1.26, "mean_phonon_energy_meV": 60, "huang_rhys_factor": 21.0, "classical_barrier_to_nonradiative_capture_eV": 2.41, "emission_peak_if_radiative_eV": 3.49, "emission_width_at_300_K_eV": 0.72}}, "ground_state": {"method": "r²SCAN", "program": "our DFT code", "energy_above_hull_meV_per_atom": 69, "magnetic_order": "none"}, "notes_on_the_results": {"notes": ["Aligned by the mean electrostatic potential, HSE06's valence-band top lies 0.83 eV below r²SCAN's, and its conduction-band bottom 0.37 eV above r²SCAN's, whose gap is 4.86 eV with the supercell's settings. Unless it is said below, a deep level stays put while those edges move, so its depth changes by that edge's shift.", "At the level (+1/0) the hole is localised on a single O (one with 2 Ge neighbours). Its energy is taken from the orbital that it empties, in the distorted cell with that orbital filled, since r²SCAN would spread it out, and moves with the valence-band top from r²SCAN to HSE06. The level (0/−2) takes more than one electron at once (negative U), and there the charge −1 lies 0.16 eV higher.", "At a charge of 0, it has 6 O at 1.85 to 2.04 Å, where Zr had 6 O at 1.97 to 2.23 Å. At a charge of −2, it has 4 O at 2.02 to 2.33 Å, where Zr had 6 O at 1.97 to 2.23 Å (of which 2 O are now 2.52 Å away). At a charge of +1 the defect has the localised hole. 86% of its orbital is on one O. The O's 2 bonds to Ge, of 1.77 to 1.85 Å, lengthen by between 0.10 and 0.21 Å. The angle between those two bonds opens from 146° to 158°.", "At a charge of +2 it or the atoms near it can rearrange, but the best such structure that was found misses being stable by 0.15 eV where it comes nearest: it has 6 O at 1.86 to 2.04 Å, where Zr had 6 O at 1.97 to 2.23 Å, and lies 0.4 Å off the site, and 2 O atoms have moved 0.9 Å off their sites, and two O have formed a bond of 1.56 Å.", "These energies put the crystal 69 meV per atom above its competing phases of other formulas, so it is taken as level with them, which narrows the chemical potentials' range or fixes them.", "At a charge of −2 the defect can capture a hole from the valence-band top, which frees 4.75 eV. The atoms then move, by 4.4 amu^½ Å in mass-weighted distance, and give 1.26 eV to phonons, so the emission peaks at 3.49 eV. Of that relaxation, 0.34 eV is the correction for the cell's size, mostly for the ions' polarisation beyond it. The motion and its forces are only those within the cell. By the forces that set off that motion, the phonons' mean energy is 60 meV, and so the Huang–Rhys factor is 21. That makes the band 0.65 eV wide at half its height in the cold, and 0.72 eV at 300 K. The two states' parabolas cross 2.4 eV up, which is the classical barrier to capture without light. Any error in HSE06's gap passes into these energies. This capture is at the level (−1/−2), 4.75 eV above the valence-band top and 1.30 eV below the conduction-band bottom. That isn't among the levels above, since the state at a charge of −1 misses being stable by 0.16 eV where it comes nearest. In that state, with one unpaired electron and 41% of the atoms' spin on one Ge, it has 6 O at 1.87 to 2.31 Å, where Zr had 6 O at 1.97 to 2.23 Å. Stiff modes rule the phonons' mean energy, so the Huang–Rhys factor is a lower bound. The hole is taken from its band's edge, though by this method it first traps itself in this crystal, by 0.86 eV, which would lower the zero-phonon line by as much. In our tests in GaN, this method's emission peaks were 0.15 to 0.9 eV too low.", "By this method a hole also traps itself in the perfect crystal, by 0.86 eV, so no more than the rest of its depth binds it to the defect.", "O₂ is taken as no richer than at 1000 K and 1 bar, and all else is at 0 K. With the Fermi level less than 0.26 eV above the valence-band top, or less than 0.71 eV below the conduction-band bottom, its energy is below zero, so it would form until it had pushed the Fermi level back. No growth is in equilibrium with so unstable a crystal. Its own atoms' chemical potentials are on average 0.07 eV higher than those that are used, and one element's may be many times that, which would shift the formation energies, but not the levels."]}, "run_times": {"this_property": ["Our DFT code, r²SCAN single point (18 atoms, 36 k-points): 9 s on 4 vCPUs (AMD EPYC).", "Our DFT code, HSE06 single point with band energies (18 atoms, 24 k-points, bands at 1 k-point): 59 s on 16 vCPUs (AMD EPYC).", "Our DFT code, r²SCAN single point with band energies (18 atoms, 75 k-points, bands at 4 k-points): 16 s on 4 vCPUs (AMD EPYC).", "Our DFT code, r²SCAN DFPT Γ-point phonons, permittivity and Born charges with their ground state (18 atoms, 36 k-points, further k-points of its own for the field's response): 51 s on 16 vCPUs (AMD EPYC).", "pydefect, finite-size charge corrections, 24 runs: 2 to 6 s each on 4 vCPUs (AMD EPYC), summing to 71 s.", "Its runs, timed or not, include those on the perfect crystal, and any on an element, but not those behind its hull of competing phases."]}}